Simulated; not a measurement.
{"formula": "SrMnGa2Ge", "space_group": "P4/mmm", "property": "orbital make-up of the electronic states", "method": {"name": "r²SCAN, with Löwdin's projections of the states", "program": "our DFT code", "known_error": "In our tests on 61 crystals, our DFT code and VASP agreed within 0.05 eV on a centre and 1 point on a share nine times in ten, but another choice of orbitals often changes a share by 10 to 60% of itself, and typically moves a centre by 0.1 eV, or by 0.3 for an early metal's d and 0.7 for a metal's p."}, "notes": ["Our DFT code projects the states on free atoms' orbitals, made orthogonal by Löwdin's method, and our own script averages over energy, so counts and shares are approximate.", "A shell's centre is the mean energy of the middle 80% of its filled states, over all its element's atoms, and its marks are the means around their 10% and 90% points. Its count includes its share of the bonds, so a formally empty shell has one too.", "Energies are from the Fermi level, and states are counted down to −12 eV, or −17 for Ga 4s, Ga 4p, Ge 4s and Ge 4p. A shell may have gaps between its marks, so its centre is a mean and needn't be a level. Weight in a distant band can pull a mark far out, and the centre too.", "Densities of states are of both spins, and are converged to about 5%, except beside narrow peaks and in dips. Those at the Fermi level are averaged over about 0.1 eV, so beside a steep edge they take in its tail.", "The rest of the states lies in shells that aren't named, such as most elements' outer s, or in no orbital, as between the atoms. Most metals' empty p shells aren't projected on, so their neighbours' counts and shares take in part of that weight.", "The empty d shell of Sr is projected on for the shares, and not for the counts.", "The d shell of Sr is wide enough to take in part of the neighbours' states, so its weight at the Fermi level can be too high.", "The remaining notes are on the crystal's structure and ground state.", "r²SCAN can give a metal moments that are too large, or that the real one lacks, and can choose the wrong order."], "values": {"filled_shells": {"Mn 3d": {"electrons_per_atom": 5.9, "centre_eV": -2.81, "lower_mark_eV": -4.3, "upper_mark_eV": -1.4}, "Ga 4s": {"electrons_per_atom": 1.4, "centre_eV": -6.43, "lower_mark_eV": -8.3, "upper_mark_eV": -3.6}, "Ga 4p": {"electrons_per_atom": 2.2, "centre_eV": -2.89, "lower_mark_eV": -7.4, "upper_mark_eV": -0.9}, "Ge 4s": {"electrons_per_atom": 1.5, "centre_eV": -8.83, "lower_mark_eV": -10.1, "upper_mark_eV": -5.9}, "Ge 4p": {"electrons_per_atom": 3.0, "centre_eV": -2.93, "lower_mark_eV": -6.0, "upper_mark_eV": -0.9}}, "states_at_the_fermi_level_per_eV_per_atom": 0.32, "mean_states_per_eV_per_atom_in_ranges_from_the_fermi_level": {"−1.5 to 0 eV": 0.29, "−0.3 to 0 eV": 0.41, "0 to 0.3 eV": 0.3, "0 to 1.5 eV": 0.6}, "shares_at_the_fermi_level_percent": {"Sr 4d": 24, "Mn 3d": 24, "Ga 4p": 23, "Ge 4p": 23, "Ga 4s": 4, "Ge 4s": 1, "the rest": 3}, "states_at_the_fermi_level_per_eV_per_atom_of_its_element": {"Sr 4d": 0.38, "Mn 3d": 0.38, "Ga 4s": 0.029, "Ga 4p": 0.18, "Ge 4s": 0.015, "Ge 4p": 0.36}}, "structure": {"cell": {"a": 4.728, "c": 4.701}, "sites": [["Sr", "1a", 0, 0, 0], ["Mn", "1d", 0.5, 0.5, 0.5], ["Ga", "2e", 0, 0.5, 0.5], ["Ge", "1c", 0.5, 0.5, 0]], "relaxed_in": "r²SCAN", "starting_structure": "a calculated one from the Alexandria database"}, "ground_state": {"method": "r²SCAN", "program": "our DFT code", "energy_above_hull_meV_per_atom": 197, "magnetic_order": "antiferromagnetic"}, "notes_on_the_results": {"notes": ["Within 1.5 eV of the Fermi level the density of states, per eV and atom and averaged over about 0.1 eV, is highest (0.92) at +1.20 eV. Within 1.5 eV of the Fermi level it is lowest (0.050) at −0.70 eV."]}, "run_times": {"this_property": ["Our DFT code, r²SCAN single point with density of states, 2 runs (10 atoms, 8×8×8 k-mesh, 14×14×14 k-mesh for the density of states, spin-polarised): 57 to 61 s each on 16 vCPUs (Intel Xeon).", "Of these, the runs added for the analysis of the shells (methods run: r²SCAN) used 15 vCPU-minutes.", "Of these, the runs added for the analysis of the Fermi level (methods run: r²SCAN) used 16 vCPU-minutes.", "A calculation may also rest on runs that weren't added for it."]}}